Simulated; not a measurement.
{"formula": "CaPd2Si2", "space_group": "I4/mmm", "property": "phonon-limited electrical resistivity", "method": {"name": "Harmonic phonons and their coupling to the electrons by linear response in r²SCAN, without spin–orbit coupling, and then the Boltzmann equation, whose result our own script scales to the converged plasma energy", "program": "dft", "known_error": "In our tests it gave 0.35 to 1.6 times the measured resistivities of 37 compounds, and typically 0.85 times."}, "notes": ["The mesh of phonons stands for a supercell 12 Å wide. The electrons' smearing of 0.4 eV, with which the phonons were calculated, can hide a weak charge-density wave. For the sums over the Fermi surface, the phonons and their coupling were interpolated onto a much denser mesh.", "The resistivity that is given without an axis is the inverse of the conductivity's mean over directions, the mean free path is a mean too, and the plasma energy a root mean square.", "Spin fluctuations are left out, and if they are strong here they would add to the resistivity.", "In our tests on 20 superconductors, λ in r²SCAN was typically 1.5 times the value inferred from experiment."], "caution": "Some of these results are doubtful; see the notes after them.", "values": {"resistivity_300K_microohm_cm": 18, "resistivity_by_axis_300K_microohm_cm": {"a": 20, "c": 15}, "resistivity_rise_300K_percent_per_K": 0.37, "resistivity_77K_microohm_cm": 2.8, "resistivity_of_8nm_wire_along_best_of_three_axes_300K_microohm_cm": 26, "current_weighted_mean_free_path_300K_nm": 6.8, "drude_lifetime_300K_fs": 9.5, "electronic_thermal_conductivity_by_wiedemann_franz_300K_W_per_m_K": 40, "plasma_energy_eV": 5.3, "plasma_energy_by_axis_eV": {"a": 5.2, "c": 5.6}, "root_mean_square_fermi_speed_1e6_m_per_s": 0.61, "states_of_both_spins_at_fermi_level_per_eV_per_atom": 0.5, "electron_phonon_coupling_lambda": 0.44, "transport_electron_phonon_coupling": 0.48, "phonon_energy_below_which_half_of_the_transport_coupling_lies_meV": 14, "phonon_energy_below_which_half_of_the_resistivity_at_77K_lies_meV": 12}, "structure": {"cell": {"a": 4.189, "c": 9.893}, "sites": [["Ca", "2a", 0, 0, 0], ["Pd", "4d", 0, 0.5, 0.25], ["Si", "4e", 0, 0, 0.3792]], "relaxed_in": "r²SCAN", "starting_structure": "a calculated one from the Materials Project"}, "ground_state": {"method": "r²SCAN", "program": "dft", "energy_above_hull_meV_per_atom": 0, "magnetic_order": "none"}, "notes_on_the_results": {"notes": ["In μΩ cm, the resistivity is 1207 times the transport coupling, λ_tr, over the square of the plasma energy in eV, times 0.94 for how fully 300 K excites the phonons, and times 0.95 for the rest: the current favours the states that scatter least, and the bands change within kT of the Fermi level. The rise with temperature and the value at 77 K are by Ziman's formula, which at 77 K lay 10 to 80% above the full Boltzmann equation in our tests.", "The wire is a square one along c, the best of three directions at right angles, whose walls scatter every electron diffusely. Wires in other directions may differ: in our two tests on cubic metals, they gave up to 7% more in NiAl, and about twice as much in ReO₃.", "The mean free path isn't scaled to the converged plasma energy, and its convergence with the mesh for the Fermi surface wasn't checked. With an eighth of the points on the mesh for the Fermi surface, the resistivity comes out within 1%, and the wire's differs by under 1%. The full mesh's density of states is within 3% of the converged one. The phonons' own mesh wasn't refined. At q = (0.5, 0, 0.5) in the reciprocal axes of the cell that is given, where a distortion would double the primitive cell, the phonons are merely interpolated, so an instability there could be missed."]}, "run_times": {"this_property": ["r²SCAN single point, 2 runs (5 atoms): 6 s (128 k-points) and 9 s (1,125 k-points) on 4 vCPUs (AMD EPYC).", "r²SCAN relaxation (5 atoms, 512 k-points, 5 steps): 11 s on 4 vCPUs (AMD EPYC).", "r²SCAN relaxation (5 atoms, 1,125 k-points, 5 steps): 8 s on 16 vCPUs (AMD EPYC).", "r²SCAN DFPT electron–phonon coupling with its ground state, Boltzmann resistivity and Eliashberg equations (5 atoms, 432 k-points, 16-point q-mesh, 8,192-point fine k- and q-mesh): 41 min on 16 vCPUs (AMD EPYC).", "Together these used 11 vCPU-hours."]}}